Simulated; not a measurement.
{"formula": "EuPt4In", "space_group": "F-43m", "property": "magnetic ordering temperature, exchange couplings and magnons", "method": {"name": "r²SCAN+U (U = 5.4 eV on Eu) linear response, with a classical Monte Carlo", "program": "The DFT code and UppASD 6.0.2"}, "notes": ["The spins are turned slightly, with all the electrons free to relax, and the energy is mapped on E = −Σ J e·e over pairs of unit vectors, so a positive J favours parallel spins.", "The Curie–Weiss temperature is much rougher than an ordering temperature, and can have the wrong sign where couplings compete.", "A coupling's neighbours are the number of such pairs that an atom of its first site has, on average.", "The values leave out spin–orbit coupling.", "The remaining notes are on the crystal's structure and ground state.", "r²SCAN puts Eu's filled 4f levels too high, which narrows the gap of a compound of divalent Eu or closes it, and its volume can be 5% too small. It also binds trivalent Eu too weakly, by about 0.6 eV for each Eu atom beyond its usual error, in our test against measurement.", "r²SCAN can choose the wrong magnetic order in a metal."], "caution": "Some of these results are doubtful; see the notes after them.", "values": {"curie_temperature_K": 39, "mean_field_temperature_K": 42, "curie_weiss_temperature_K": 42, "model_keeps_the_order": true, "magnon_bandwidth_meV": 3.9, "mean_spins_with_what_they_induce_μB": {"Eu": 6.89}, "chief_couplings": [{"pair": "Eu–Eu", "distance_Å": 5.4, "neighbours": 12, "J_meV": 0.5}, {"pair": "Eu–Eu", "distance_Å": 7.64, "neighbours": 6, "J_meV": -0.06}, {"pair": "Eu–Eu", "distance_Å": 9.36, "neighbours": 24, "J_meV": 0.11}, {"pair": "Eu–Eu", "distance_Å": 10.8, "neighbours": 12, "J_meV": 0.09}, {"pair": "Eu–Eu", "distance_Å": 12.08, "neighbours": 24, "J_meV": 0.03}, {"pair": "Eu–Eu", "distance_Å": 14.29, "neighbours": 48, "J_meV": 0.01}]}, "structure": {"cell": {"a": 7.64}, "sites": [["Eu", "4a", 0, 0, 0], ["Pt", "16e", 0.6244, 0.6244, 0.6244], ["In", "4c", 0.25, 0.25, 0.25]], "relaxed_in": "r²SCAN", "starting_structure": "a calculated one from the Materials Project"}, "ground_state": {"method": "r²SCAN", "program": "dft", "energy_above_hull_meV_per_atom": 13, "magnetic_order": "ferromagnetic"}, "notes_on_the_results": {"notes": ["Europium's couplings are weak, so they can be sensitive to the PAW data, to the U, and to the orbitals on which that acts, which here are orthogonalised pseudo-atomic ones.", "In this calculation it is a metal.", "All of one atom's couplings add up to: Eu +10.9 meV. The model fades them out between 12 and 24 Å, and each sum is of the faded ones, though the chief couplings are given whole.", "In the model this order is stable against every small turn, so no spiral, canting or other order lies lower.", "The magnons are from linear spin-wave theory without anisotropy, and the stiffness D of ħω = Dq² is 39 meV Å². That is an exchange stiffness A of 0.97 pJ/m. But the long waves depend too much on distant couplings for that to be given as a value. The higher magnons would be broadened by the electrons' spin flips.", "The response is on a k-mesh of 729 points, with a smearing of 0.1 eV.", "A metal's distant couplings converge slowly. In our test on 142 metals of up to 16 atoms, by the force theorem, a k-mesh 1.5 times as fine, with the couplings faded out by 36 Å, changed the mean-field temperature by a median 1%. It changed those stiffnesses and magnon speeds that we would give as values by a median 3%, and one in ten by over 14%, and it reversed the order's stability against small turns in 9 of the metals.", "The remaining notes are on the crystal's structure and ground state.", "Spin–orbit coupling takes the ground state's density of states at the Fermi level from 0.58 to 0.85 per eV per atom. So large a change may come from a sharp peak, and is then unreliable."]}, "run_times": {"this_property": ["r²SCAN+U single point (6 atoms, 5×5×5 k-mesh, spin-polarised, light settings): 9 s on 4 vCPUs (AMD EPYC).", "r²SCAN+U single point with exchange couplings (6 atoms, 9×9×9 k-mesh, spin-polarised): 14 min on 8 vCPUs (Intel Xeon).", "UppASD, classical Heisenberg Monte Carlo temperature scan with the model's ground state and spin waves (1 spin and 265 couplings per cell, supercells of some thousands of spins): 3.9 min on 2 vCPUs (AMD EPYC).", "Together these used 2.0 vCPU-hours."]}}